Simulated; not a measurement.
{"formula": "HfPd6In5", "space_group": "Cmmm", "property": "optical response and colour of a metal", "method": {"name": "r²SCAN", "program": "dft", "known_error": "In our tests on 21 metals, its reflectance near 633 nm missed the measured one by 4 percentage points in the median, but by 19 to 28 in copper, TiN and AuAl₂, and in an earlier test by 38 in VN."}, "notes": ["The spectrum is that of independent particles, without local fields or spin–orbit coupling. The free electrons' damping isn't calculated, but taken as 0.1 eV. The transitions between bands are smeared by 0.1 eV, and their lifetimes, which would smooth peaks and dips, are left out.", "A reflectance is a flat surface's at normal incidence, and the colour is that of its mirror reflection in daylight. They and ε are means over polarisations. The film is free-standing and has that mean ε, and the sunlight is AM1.5G. The sphere is far smaller than the wavelength, and a value for a range is a mean over photon energy.", "The lowest plasmon is taken as the first energy at which ε₁ rises through zero with an ε₂ under 2, or under 5 if that zero is sharp. The strongest peak of energy loss can lie far higher. Over 8 eV ε₁ often grazes zero, so the plasmon can be many eV wide, and another zero could have counted. Its energy hasn't been tested against measurement."], "structure": {"cell": {"a": 4.633, "b": 13.815, "c": 6.577}, "sites": [["Hf", "2a", 0, 0, 0], ["Pd", "4l", 0, 0.5, 0.2384], ["Pd", "8n", 0, 0.1641, 0.2479], ["In", "2d", 0, 0, 0.5], ["In", "4i", 0, 0.3324, 0], ["In", "4j", 0, 0.3357, 0.5]], "relaxed_in": "r²SCAN", "starting_structure": "a calculated one from the Alexandria database"}, "values": {"unscreened_plasma_energy_of_free_electrons_eV": 4.42, "least_unscreened_plasma_energy_over_polarisations_eV": 3.48, "polarisation_of_plasmon_and_onset": "along a", "lowest_plasmon_eV": 12.38, "interband_onset_eV": null, "reflectance_percent": {"450 nm": 50, "550 nm": 53, "633 nm": 54, "650 nm": 55}, "permittivity_at_633_nm": {"ε1": -3.2, "ε2": 16}, "interband_ε2": {"0.5 eV": 79, "0.75 eV": 44, "1 eV": 36, "1.25 eV": 23, "1.5 eV": 22, "2 eV": 16, "3 eV": 10, "5 eV": 7.8}, "plasmonic_quality_−ε1/ε2_at_633_nm": 0.2, "colour_CIELAB": {"L*": 78, "a*": -2, "b*": 3, "C*": 4}, "sunlight_absorbed_by_an_opaque_piece_percent": 39, "daylight_through_a_10_nm_film_percent": 27, "width_of_hyperbolic_range_eV": 0.0, "absorption_of_a_small_sphere_in_water_um2_per_um3": {"400 to 700 nm": 19, "700 to 1350 nm": 5.8}, "mean_interband_ε2_from_800_to_2500_nm": 37}, "ground_state": {"method": "r²SCAN", "program": "dft", "energy_above_hull_meV_per_atom": 37, "magnetic_order": "none"}, "notes_on_the_results": {"notes": ["The free electrons' plasma energy is 4.42 eV (5.3 along a, 3.5 along b and 4.3 along c). The plasmon is given for light polarised along a, where the crystal conducts best. That polarisation's ε₁ first rises through zero at 2.11 eV, but with an ε₂ of 14 that is too damped to count as a plasmon. The lowest zero that is sharp, or has little loss, is the plasmon at 12.38 eV.", "For light polarised along a, the ε₂ of the transitions between bands is already over 1 at 0.3 eV, the lowest energy that is looked at, so no onset is given. A clear window, in which it stays under 1 just above the plasmon, is looked for only where the plasmon lies under 5 eV.", "At 633 nm, by axis, ε is −0.88 + 13i along a, −6.1 + 20i along b and −2.6 + 16i along c. Depending on the polarisation, it reflects 48% along a, 60% along b and 53% along c, a contrast of 12 points.", "The absorption of a small sphere of it in water has no strong, clear peak between 0.5 and 5 eV, but rises to 55 μm² per μm³ by 5 eV. The sphere's plasmon needs ε₁ near −3.5 and a small ε₂.", "From 3.17 eV to 4.34 eV, ε₁ is negative for one polarisation and positive for another, and that is the widest of several such stretches. But to count as hyperbolic it has to be larger in size than ε₂ in both, and no such range is 0.05 eV wide. Within that stretch it comes nearest at 4.16 eV, where ε is 0.67 + 8.7i along a, 0.72 + 8.5i along b and −0.66 + 8.5i along c."]}, "run_times": {"this_property": ["r²SCAN single point with independent-particle optics (12 atoms, 320 k-points, 80-point k-mesh for the optics, 199 bands, k·p interpolation between the k-points): 3.0 min on 4 vCPUs (Intel Xeon)."]}}